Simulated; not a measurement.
{"formula": "Ba6MgZn", "space_group": "I4/mmm", "property": "plasma frequency and Fermi velocity", "method": {"name": "r²SCAN", "program": "The DFT code and BoltzTraP2 26.3.1", "known_error": "In our tests on 28 metals, its plasma frequencies missed the measured ones by 13% in the median and were mostly too high, most of all in the magnets Fe and FeSn, at 1.7 and 2.6 times the measured."}, "notes": ["BoltzTraP2 interpolated the bands from 335 irreducible k-points. The sums over the Fermi surface are at 300 K, without spin–orbit coupling, averaged over magnetic domains. The plasma frequency is Drude's, unscreened. All electrons are taken to have one mean free path λ, which isn't calculated. Correlations that make electrons heavier are left out.", "These are the figures of the magnetic order that is given, and can change much with that order.", "The remaining notes are on the crystal's structure and ground state.", "r²SCAN can give a metal moments that are too large, or that the real one lacks, and can choose the wrong order."], "caution": "The crystal's structure or ground state is in some doubt; see the notes after the results.", "values": {"plasma_frequency_eV": 1.59, "rms_fermi_velocity_1e5_m_per_s": 2.51, "resistivity_times_mean_free_path_1e-16_ohm_m2": 52.5, "lowest_plasma_frequency_eV": 1.33, "highest_plasma_frequency_eV": 1.71, "resistivity_times_mean_free_path_along_best_axis_1e-16_ohm_m2": 44.6, "resistivity_times_mean_free_path_along_worst_axis_1e-16_ohm_m2": 81.4}, "structure": {"cell": {"a": 6.12, "c": 22.217}, "sites": [["Ba", "4e", 0, 0, 0.2457], ["Ba", "8g", 0, 0.5, 0.0898], ["Mg", "2a", 0, 0, 0], ["Zn", "2b", 0, 0, 0.5]], "relaxed_in": "r²SCAN", "starting_structure": "a calculated one from the Alexandria database"}, "ground_state": {"method": "r²SCAN", "program": "dft", "energy_above_hull_meV_per_atom": 23, "magnetic_order": "antiferromagnetic", "kind_of_order_is_decided_in_this_method": false}, "notes_on_the_results": {"notes": ["The plasma frequency is 1.71 eV in the ab plane and 1.33 along c, with a root mean square of 1.59. On their own k-mesh, these sums have 0.80 states per eV and atom at the Fermi level.", "The resistivity times λ is 44.6 × 10⁻¹⁶ Ω m² in the ab plane and 81.4 along c, with a harmonic mean of 52.5.", "The remaining notes are on the crystal's structure and ground state.", "The magnetic order is undecided, since the orders that were compared may have ended in different structures or states.", "In its magnetic order, a distortion strains the crystal by up to 0.6%, which is averaged out in the structure that is given."]}, "run_times": {"this_property": ["r²SCAN single point with band energies, 7 runs (16 atoms, 128 k-points, spin-polarised): from 7.7 min (bands at 27 k-points) to 14 min (bands at 320 k-points) on 16 vCPUs (AMD EPYC), summing to 70 min.", "BoltzTraP2, band interpolation and Boltzmann transport, 4 runs (16 atoms, 24 bands): from 3 s (27 irreducible k-points) to 5 s (335 irreducible k-points) on 4 vCPUs (AMD EPYC), summing to 14 s.", "Together these used 19 vCPU-hours."]}}